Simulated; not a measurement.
{"formula": "GaAl2As3", "space_group": "Cc", "property": "point defect", "of": {"defect": "C on As's site", "site": ["As", "4a", 0.3749, 0.2501, 0.6251]}, "method": {"name": "HSE06 supercell at one k-point, with the atoms held where r²SCAN left them after a search in PBEsol, and corrected for its size", "program": "VASP 6.6.1, with our DFT code for the band gap and the permittivities, and pydefect 0.10.1 for the correction", "known_error": "Only two deep acceptors' levels were checked, which were 0.06 and 0.13 eV deeper than measured."}, "notes": ["Charges from +1 to −1 were calculated, in a supercell of 48 atoms whose images lie 10.6 Å apart. There, at one mean-value k-point, away from Γ, VASP relaxed twelve defect structures with PBEsol, and then, with r²SCAN, the best at each charge that the defect held. A relaxation stops, often at its first step in the second functional, once it is predicted to gain under 4 meV more in the first or 8 meV in the second, and that gain is counted. One that runs out of steps may have up to 50 meV left. The size correction (after Kumagai and Oba) uses a static permittivity of 11.2. Of three sites it is on the one that is lowest at a charge of −1, by 0.02 and 0.21 eV in PBEsol. Its other charges were started only there, and on another site its levels may differ.", "Only the nearest neighbours are listed, so longer bonds may be left out.", "A shallow level's depth isn't the hybrid's own, since the model takes its mass and permittivity from the study in r²SCAN.", "The remaining notes are on the crystal's structure and ground state.", "The gap in r²SCAN is typically 20 to 30% too narrow, by our tests."], "caution": "Some of these results are doubtful; see the notes after them.", "values": {"host_band_gap_eV": 2.08, "stable_charges": [0, -1], "transition_levels": [{"charges": "0/-1", "above_valence_band_eV": 0.05, "below_conduction_band_eV": 2.03, "kind": "shallow acceptor"}]}, "structure": {"cell": {"a": 6.948, "b": 12.043, "c": 6.948, "beta": 109.41}, "sites": [["Ga", "4a", 0, 0.0831, 0], ["Al", "4a", 0.0001, 0.2499, 0.4999], ["Al", "4a", 0.4993, 0.0834, 0.4999], ["As", "4a", 0.3745, 0.4166, 0.1248], ["As", "4a", 0.3749, 0.2501, 0.6251], ["As", "4a", 0.3752, 0.0834, 0.125]], "relaxed_in": "r²SCAN", "starting_structure": "a calculated one from the Alexandria database"}, "ground_state": {"method": "r²SCAN", "program": "our DFT code", "energy_above_hull_meV_per_atom": 3, "magnetic_order": "none"}, "notes_on_the_results": {"notes": ["VASP then ran HSE06 on two of the defect's structures and on the perfect cell, with the atoms held. Those are the states that were stable in r²SCAN or might become so, and the hybrid hasn't tested any other charge. The valence-band top is the perfect cell's highest level, moved by r²SCAN's step from its k-point to the true top, and the gap of 2.1 eV is HSE06's by our DFT code.", "As the Fermi level rises through the gap, the defect's charge goes from 0 to −1. (0/−1) is shallow: no deeper state of its hole was found, and a hydrogen-like model with a calculated band mass of 0.44 free-electron masses binds it by roughly 0.048 eV. No positive state was found to be stable in the gap.", "Counting from the valence-band top, the study from r²SCAN's energies, in the same gap, has (0/−1) shallow, about 0.048 eV from the valence-band top by a hydrogen-like model.", "At a charge of −1, it has 3 Al at 2.02 Å and 1 Ga at 2.07 Å, where As had 1 Ga at 2.46 Å and 3 Al at 2.46 Å.", "In HSE06 some of the charge is in a band at a charge of 0, so that state is left out.", "These further numbers aren't settled. A state at a charge of 0 isn't counted, since some of the charge is in a band. If it is counted, then by HSE06's own states, at 0 and −1, (0/−1) lies 0.25 eV above the valence-band top. The energy of so spread a hole depends on the cell. At its one k-point, the perfect crystal's highest filled level lies 0.10 eV below the valence-band top, and the hole gains up to 0.12 eV by exchange with itself."]}, "run_times": {"this_property": ["Our DFT code, r²SCAN single point (12 atoms, 36 k-points): 12 s on 4 vCPUs (AMD EPYC).", "Our DFT code, HSE06 single point with band energies (12 atoms, 36 k-points, bands at 1 k-point): 69 s on 16 vCPUs (AMD EPYC).", "Our DFT code, r²SCAN single point with band energies (12 atoms, 80 k-points, bands at 4 k-points): 15 s on 4 vCPUs (AMD EPYC).", "Our DFT code, r²SCAN DFPT Γ-point phonons, permittivity and Born charges with their ground state (12 atoms, 4×4×4 k-mesh, 6×6×6 k-mesh for the density and further k-points of its own for the field's response): 83 s on 16 vCPUs (AMD EPYC).", "pydefect, finite-size charge corrections, 12 runs: 2 s each on 4 vCPUs, summing to 24 s.", "Its runs, timed or not, include those on the perfect crystal, and the semilocal search for the defect's structures."]}}